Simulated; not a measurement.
{"formula": "VGaAl", "space_group": "I4/mmm", "property": "orbital make-up of the electronic states", "method": {"name": "r²SCAN, with Löwdin's projections of the states", "program": "our DFT code", "known_error": "In our tests on 61 crystals, our DFT code and VASP agreed within 0.05 eV on a centre and 1 point on a share nine times in ten, but another choice of orbitals often changes a share by 10 to 60% of itself, and typically moves a centre by 0.1 eV, or by 0.3 for an early metal's d and 0.7 for a metal's p."}, "notes": ["Our DFT code projects the states on free atoms' orbitals, made orthogonal by Löwdin's method, and our own script averages over energy, so counts and shares are approximate.", "A shell's centre is the mean energy of the middle 80% of its filled states, over all its element's atoms, and its marks are the means around their 10% and 90% points. Its count includes its share of the bonds, so a formally empty shell has one too.", "Energies are from the Fermi level, and states are counted down to −17 eV. A shell may have gaps between its marks, so its centre is a mean and needn't be a level. Weight in a distant band can pull a mark far out, and the centre too.", "Densities of states are of both spins, and are converged to about 5%, except beside narrow peaks and in dips. Those at the Fermi level are averaged over about 0.1 eV, so beside a steep edge they take in its tail.", "The rest of the states lies in shells that aren't named, such as most elements' outer s, or in no orbital, as between the atoms. Most metals' empty p shells aren't projected on, so their neighbours' counts and shares take in part of that weight."], "values": {"filled_shells": {"V 3d": {"electrons_per_atom": 4.0, "centre_eV": -1.63, "lower_mark_eV": -4.1, "upper_mark_eV": -0.4}, "Ga 4s": {"electrons_per_atom": 1.1, "centre_eV": -6.96, "lower_mark_eV": -9.7, "upper_mark_eV": -3.0}, "Ga 4p": {"electrons_per_atom": 2.4, "centre_eV": -3.29, "lower_mark_eV": -7.3, "upper_mark_eV": -0.9}, "Al 3p": {"electrons_per_atom": 2.1, "centre_eV": -3.8, "lower_mark_eV": -8.5, "upper_mark_eV": -1.0}}, "states_at_the_fermi_level_per_eV_per_atom": 0.36, "mean_states_per_eV_per_atom_in_ranges_from_the_fermi_level": {"−1.5 to 0 eV": 0.71, "−0.3 to 0 eV": 0.43, "0 to 0.3 eV": 0.35, "0 to 1.5 eV": 0.62}, "shares_at_the_fermi_level_percent": {"V 3d": 69, "Ga 4p": 13, "Al 3p": 10, "Ga 4s": 2, "the rest": 6}, "states_at_the_fermi_level_per_eV_per_atom_of_its_element": {"V 3d": 0.74, "Ga 4s": 0.019, "Ga 4p": 0.14, "Al 3p": 0.11}}, "structure": {"cell": {"a": 3.764, "c": 12.886}, "sites": [["V", "4c", 0, 0.5, 0], ["Ga", "4e", 0, 0, 0.146], ["Al", "4e", 0, 0, 0.3441]], "relaxed_in": "r²SCAN", "starting_structure": "a calculated one from the Alexandria database"}, "ground_state": {"method": "r²SCAN", "program": "our DFT code", "energy_above_hull_meV_per_atom": 81, "magnetic_order": "none"}, "notes_on_the_results": {"notes": ["Within 1.5 eV of the Fermi level the density of states, per eV and atom and averaged over about 0.1 eV, is highest (1.20) at +1.35 eV. Within 1.5 eV of the Fermi level it is lowest (0.32) at +0.65 eV.", "The remaining notes are on the crystal's structure and ground state.", "The crystal's relaxation began in space group Immm with 6 atoms in the primitive cell, and ended within 0.03 Å of the higher symmetry of space group I4/mmm."]}, "run_times": {"this_property": ["Our DFT code, r²SCAN single point with density of states (6 atoms, 10×10×10 k-mesh, 18×18×18 k-mesh for the density of states): 20 s on 16 vCPUs (AMD EPYC)."]}}